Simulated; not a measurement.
{"formula": "Mg6NiCoO8", "space_group": "P4/mmm", "property": "magnetic ground state among collinear orders", "method": {"name": "r²SCAN+U (U = 2.4 eV on Ni and 2.3 eV on Co)", "program": "dft", "known_error": "On oxides and halides with a U in our tests, it told rightly whether a magnet has a net moment or is an antiferromagnet in 158 of 184, missed measured ordered moments by 0.3 μB on average, and gave an order to 10 of 11 that really have none. Its competing phases and elements may have used any of our builds. Put on one zero, their energies agreed within 0.13 meV per atom in nine of ten, but about one magnetic run in fifty ended in another state."}, "notes": ["The moments are spins alone, and a site's is that within a sphere whose radius is about 0.4 of its atom's shortest bond.", "In our tests on oxides, the gap in r²SCAN with a U missed measured ones by 0.5 eV on average, and was about as often too wide as too narrow."], "caution": "Some of these results are doubtful; see the notes after them.", "structure": {"cell": {"a": 4.206, "c": 8.416}, "sites": [["Mg", "1a", 0, 0, 0], ["Mg", "1b", 0, 0, 0.5], ["Mg", "4i", 0, 0.5, 0.2488], ["Ni", "1c", 0.5, 0.5, 0], ["Co", "1d", 0.5, 0.5, 0.5], ["O", "2e", 0, 0.5, 0.5], ["O", "2f", 0, 0.5, 0], ["O", "2g", 0, 0, 0.2501], ["O", "2h", 0.5, 0.5, 0.2476]], "relaxed_in": "r²SCAN+U (U = 2.4 eV on Ni and 2.3 eV on Co)", "starting_structure": "a calculated one from the Materials Project"}, "values": {"magnetic_order": "antiferromagnetic", "kind_of_order_is_decided_in_this_method": true, "net_moment_μB_per_formula_unit": 0.0, "site_moments_μB": {"Ni": [1.64, -1.64], "Co": [2.56, -2.56]}, "list_of_orders": [{"order": "the ground state's order (spins opposed in all of the Ni–Ni pairs at 4.21 Å, all of the Co–Ni pairs at 4.21 Å and all of the Co–Co pairs at 4.21 Å)", "energy_meV_per_magnetic_atom": -118}, {"order": "spins opposed in all of the Ni–Ni pairs at 4.21 Å, half of the Co–Ni pairs at 4.21 Å and all of the Co–Co pairs at 4.21 Å", "energy_meV_per_magnetic_atom": -102}, {"order": "spins opposed in all of the Ni–Ni pairs at 4.21 Å, none of the Co–Ni pairs at 4.21 Å and all of the Co–Co pairs at 4.21 Å", "energy_meV_per_magnetic_atom": -84}, {"order": "Co opposed to Ni (spins opposed in none of the Ni–Ni pairs at 4.21 Å, all of the Co–Ni pairs at 4.21 Å and none of the Co–Co pairs at 4.21 Å)", "energy_meV_per_magnetic_atom": -43}, {"order": "parallel spins", "energy_meV_per_magnetic_atom": 0}]}, "ground_state": {"method": "r²SCAN+U", "program": "dft", "energy_above_hull_meV_per_atom": 0}, "notes_on_the_results": {"notes": ["By their coarse meshes of k-points, the list's energies can be several meV off.", "Spins are opposed in all of the Co–Co pairs at 4.21 Å and in all of the Ni–Ni pairs at 4.21 Å. The spins form alternating (112) layers, 2.4 Å apart. The pairs that O bridges at over 140° are Co–O–Co at 4.21 Å (180°), all opposed; Ni–O–Ni at 4.21 Å (180°), all opposed; and Co–O–Ni at 4.21 Å (180°), all opposed.", "This is the lowest state found from 12 collinear starts. The list's distances and energies, per Ni or Co atom, are from rougher runs with fewer k-points, on the structure relaxed from parallel spins. With the two compared states relaxed and with the full k-points, this state lies 119 meV per Ni or Co atom below parallel spins. The list leaves out further states, from −83 up.", "The electrons with a U may settle in several states, and this is the lowest that a search found in this cell. The orbitals with a U have less symmetry than the starting structure, and the atoms were free to follow. A run that starts from free atoms' orbitals, with high parallel spins, ends instead in another insulating state. That lies 8 meV per atom above the lowest state that a search of the orbitals finds, with both on a starting guess that a learned potential had relaxed and DFT hadn't."]}}